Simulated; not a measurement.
{"formula": "La2ZrIr4Ga3", "space_group": "P-4m2", "property": "orbital make-up of the electronic states", "method": {"name": "r²SCAN, with Löwdin's projections of the states", "program": "our DFT code", "known_error": "In our tests on 61 crystals, our DFT code and VASP agreed within 0.05 eV on a centre and 1 point on a share nine times in ten, but another choice of orbitals often changes a share by 10 to 60% of itself, and typically moves a centre by 0.1 eV, or by 0.3 for an early metal's d and 0.7 for a metal's p."}, "notes": ["Our DFT code projects the states on free atoms' orbitals, made orthogonal by Löwdin's method, and our own script averages over energy, so counts and shares are approximate.", "A shell's centre is the mean energy of the middle 80% of its filled states, over all its element's atoms, and its marks are the means around their 10% and 90% points. Its count includes its share of the bonds, so a formally empty shell has one too.", "Energies are from the Fermi level, and states are counted down to −12 eV, or −17 for La 5d, Zr 4d, Ga 4s and Ga 4p. A shell may have gaps between its marks, so its centre is a mean and needn't be a level. Weight in a distant band can pull a mark far out, and the centre too.", "Densities of states are of both spins, and are converged to about 5%, except beside narrow peaks and in dips. Those at the Fermi level are averaged over about 0.1 eV, so beside a steep edge they take in its tail.", "The rest of the states lies in shells that aren't named, such as most elements' outer s, or in no orbital, as between the atoms. Most metals' empty p shells aren't projected on, so their neighbours' counts and shares take in part of that weight.", "The d shell of La is wide enough to take in part of the neighbours' states, so its weight in the filled states and at the Fermi level can be too high.", "The f shell of La is empty in the free atom, so its count is mixed in from other states, and its weight in the filled states and at the Fermi level depends much on the projection.", "These states are calculated without spin–orbit coupling, which would split Ir 5d."], "values": {"filled_shells": {"La 5d": {"electrons_per_atom": 2.0, "centre_eV": -2.79, "lower_mark_eV": -6.5, "upper_mark_eV": -0.4}, "La 4f": {"electrons_per_atom": 0.2, "centre_eV": -1.99, "lower_mark_eV": -4.2, "upper_mark_eV": -0.3}, "Zr 4d": {"electrons_per_atom": 2.9, "centre_eV": -2.73, "lower_mark_eV": -5.0, "upper_mark_eV": -0.4}, "Ir 5d": {"electrons_per_atom": 8.0, "centre_eV": -2.68, "lower_mark_eV": -4.3, "upper_mark_eV": -1.3}, "Ga 4s": {"electrons_per_atom": 1.2, "centre_eV": -7.11, "lower_mark_eV": -8.4, "upper_mark_eV": -2.5}, "Ga 4p": {"electrons_per_atom": 2.2, "centre_eV": -3.17, "lower_mark_eV": -5.4, "upper_mark_eV": -0.6}}, "states_at_the_fermi_level_per_eV_per_atom": 0.52, "mean_states_per_eV_per_atom_in_ranges_from_the_fermi_level": {"−1.5 to 0 eV": 0.6, "−0.3 to 0 eV": 0.54, "0 to 0.3 eV": 0.65, "0 to 1.5 eV": 0.61}, "shares_at_the_fermi_level_percent": {"Ir 5d": 26, "La 5d": 23, "Ga 4p": 22, "Zr 4d": 14, "Ga 4s": 3, "La 4f": 3, "the rest": 10}, "states_at_the_fermi_level_per_eV_per_atom_of_its_element": {"La 5d": 0.58, "La 4f": 0.073, "Zr 4d": 0.71, "Ir 5d": 0.33, "Ga 4s": 0.058, "Ga 4p": 0.38}}, "structure": {"cell": {"a": 4.258, "c": 10.892}, "sites": [["La", "2g", 0, 0.5, 0.2727], ["Zr", "1a", 0, 0, 0], ["Ir", "1c", 0.5, 0.5, 0.5], ["Ir", "1d", 0, 0, 0.5], ["Ir", "2g", 0, 0.5, 0.8538], ["Ga", "1b", 0.5, 0.5, 0], ["Ga", "2g", 0, 0.5, 0.6186]], "relaxed_in": "r²SCAN", "starting_structure": "a calculated one from the Alexandria database"}, "ground_state": {"method": "r²SCAN", "program": "our DFT code", "energy_above_hull_meV_per_atom": 9, "magnetic_order": "none"}, "notes_on_the_results": {"notes": ["Within 1.5 eV of the Fermi level the density of states, per eV and atom and averaged over about 0.1 eV, is highest (0.95) at −1.35 eV. Within 1.5 eV of the Fermi level it is lowest (0.18) at the upper end of that range."]}, "run_times": {"this_property": ["Our DFT code, r²SCAN single point with density of states (10 atoms, 256 k-points, 1,536-point k-mesh for the density of states): 39 s on 16 vCPUs (AMD EPYC)."]}}